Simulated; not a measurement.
{"formula": "CsCuO2", "space_group": "Cmcm", "property": "infrared spectrum", "method": {"name": "r²SCAN, from the harmonic vibrations at Γ and the Born charges", "program": "dft", "known_error": "In our tests of r²SCAN on 200 measured infrared and Raman lines of 41 crystals, half of the frequencies were within 1.6% and nine in ten within 7%, soft ones worst, but no intensity was compared with a measurement."}, "notes": ["By symmetry, the optical modes are 4Ag + 3B1g + B2g + 4B3g, seen in Raman spectra alone; 3B1u + 3B2u + 2B3u, seen in infrared spectra alone; and Au, seen in neither.", "Only a few kinds of bond are examined in naming a mode's motion, so it may also stretch others.", "The lines are at their harmonic, transverse frequencies. Stability away from Γ wasn't calculated. Intensities are areas, averaged over directions and for a mole of the formula as it's written. A relative one has the largest as 100, and is null where symmetry forbids the line. Brackets give the direction of the field that is absorbed. Only the main shares of the kinetic energy are given.", "The remaining notes are on the crystal's structure and ground state.", "In our tests on oxides and fluorides of Cu or Ag that is beyond divalent, the gap in r²SCAN was typically 45 to 65% narrower than HSE06's, which may itself be too wide."], "values": {"infrared_active_lines": 8, "strongest_line_cm-1": 612, "its_intensity_km_per_mol": 1207, "total_intensity_km_per_mol": 1520, "highest_polar_longitudinal_frequency_cm-1": 710, "lines": [{"frequency_cm-1": 55, "symmetry": "B1u (∥ c)", "relative_intensity": 1, "raman_active": false, "kinetic_energy": "Cs 42%, Cu 40%, O 19%"}, {"frequency_cm-1": 56, "symmetry": "B1g", "relative_intensity": null, "raman_active": true, "kinetic_energy": "Cs 61%, O 38%"}, {"frequency_cm-1": 60, "symmetry": "B3g", "relative_intensity": null, "raman_active": true, "kinetic_energy": "Cs 100%"}, {"frequency_cm-1": 72, "symmetry": "Ag", "relative_intensity": null, "raman_active": true, "kinetic_energy": "Cs 100%"}, {"frequency_cm-1": 92, "symmetry": "B3u (∥ a)", "relative_intensity": 3, "raman_active": false, "kinetic_energy": "Cs 42%, Cu 40%, O 18%"}, {"frequency_cm-1": 100, "symmetry": "B1g", "relative_intensity": null, "raman_active": true, "kinetic_energy": "O 62%, Cs 38%"}, {"frequency_cm-1": 109, "symmetry": "B2u (∥ b)", "relative_intensity": 3, "raman_active": false, "kinetic_energy": "Cs 42%, Cu 39%, O 19%"}, {"frequency_cm-1": 121, "symmetry": "Au", "relative_intensity": null, "raman_active": false, "kinetic_energy": "O 100%"}, {"frequency_cm-1": 195, "symmetry": "B1g", "relative_intensity": null, "raman_active": true, "kinetic_energy": "Cu 100%"}, {"frequency_cm-1": 228, "symmetry": "B2g", "relative_intensity": null, "raman_active": true, "kinetic_energy": "O 100%"}, {"frequency_cm-1": 264, "symmetry": "Ag", "relative_intensity": null, "raman_active": true, "kinetic_energy": "Cu 79%, O 21%"}, {"frequency_cm-1": 331, "symmetry": "B3u (∥ a)", "relative_intensity": 5, "raman_active": false, "kinetic_energy": "O 68%, Cu 32%"}, {"frequency_cm-1": 372, "symmetry": "B3g", "relative_intensity": null, "raman_active": true, "kinetic_energy": "Cu 72%, O 28%"}, {"frequency_cm-1": 472, "symmetry": "B1u (∥ c)", "relative_intensity": 0, "raman_active": false, "kinetic_energy": "O 100%", "motion": "stretches Cu–O"}, {"frequency_cm-1": 511, "symmetry": "B3g", "relative_intensity": null, "raman_active": true, "kinetic_energy": "O 100%", "motion": "stretches Cu–O"}, {"frequency_cm-1": 609, "symmetry": "B2u (∥ b)", "relative_intensity": 0, "raman_active": false, "kinetic_energy": "O 100%", "motion": "stretches Cu–O"}, {"frequency_cm-1": 612, "symmetry": "B1u (∥ c)", "relative_intensity": 100, "raman_active": false, "kinetic_energy": "O 68%, Cu 32%", "motion": "stretches Cu–O"}, {"frequency_cm-1": 621, "symmetry": "Ag", "relative_intensity": null, "raman_active": true, "kinetic_energy": "O 92%", "motion": "stretches Cu–O"}, {"frequency_cm-1": 624, "symmetry": "Ag", "relative_intensity": null, "raman_active": true, "kinetic_energy": "O 87%", "motion": "stretches Cu–O"}, {"frequency_cm-1": 631, "symmetry": "B3g", "relative_intensity": null, "raman_active": true, "kinetic_energy": "O 72%, Cu 28%", "motion": "stretches Cu–O"}, {"frequency_cm-1": 680, "symmetry": "B2u (∥ b)", "relative_intensity": 14, "raman_active": false, "kinetic_energy": "O 67%, Cu 33%", "motion": "stretches Cu–O"}]}, "structure": {"cell": {"a": 5.32, "b": 12.168, "c": 5.418}, "sites": [["Cs", "4c", 0, 0.1847, 0.25], ["Cu", "4c", 0, 0.4983, 0.25], ["O", "8f", 0, 0.4002, -0.0032]], "relaxed_in": "r²SCAN", "starting_structure": "a measured one from the Crystallography Open Database"}, "ground_state": {"method": "r²SCAN", "program": "dft", "energy_above_hull_meV_per_atom": 0, "magnetic_order": "none"}, "notes_on_the_results": {"notes": ["The Born charges, as means over directions and each element's atoms, are 1.34 for Cs, 1.82 for Cu and −1.58 for O. A line's dipole needn't follow from the mean Born charges, since their principal values run from 0.16 to 4.42 for Cu and from −2.74 to −0.79 for O."]}, "run_times": {"this_property": ["r²SCAN DFPT Γ-point phonons, permittivity and Born charges with their ground state (8 atoms, 96 k-points, further k-points of its own for the field's response): 18 s on 16 vCPUs (AMD EPYC)."]}}